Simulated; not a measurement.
{"formula": "Sc3TiZn4", "space_group": "P4/mmm", "property": "altermagnetism and spin splitting", "method": {"name": "r²SCAN", "program": "dft", "known_error": "Its classing of a given order agreed with a second analysis for all 137 antiferromagnets in our tests, so it is as sure as the calculated order and structure."}, "notes": ["In the calculated order, spins are opposed in half of the Ti–Ti pairs at 3.31 Å and in all at 4.68 Å. The real crystal's pattern can be another.", "The remaining notes are on the crystal's structure and ground state.", "r²SCAN can give a metal moments that are too large, or that the real one lacks, and can choose the wrong order."], "structure": {"cell": {"a": 3.309, "c": 12.93}, "sites": [["Sc", "1a", 0, 0, 0], ["Sc", "2g", 0, 0, 0.2595], ["Ti", "1b", 0, 0, 0.5], ["Zn", "2h", 0.5, 0.5, 0.1292], ["Zn", "2h", 0.5, 0.5, 0.388]], "relaxed_in": "r²SCAN", "starting_structure": "a calculated one from the Alexandria database"}, "values": {"is_altermagnet": false, "largest_spin_moment_within_a_sphere_μB": 0.83}, "ground_state": {"method": "r²SCAN", "program": "dft", "energy_above_hull_meV_per_atom": 16, "magnetic_order": "antiferromagnetic"}, "notes_on_the_results": {"notes": ["It isn't an altermagnet, since a translation takes one spin's atoms to the other's, which makes the two spins' bands the same at every k-point. None of the orders that were searched is one."]}}